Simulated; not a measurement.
{"formula": "YAlSe3", "space_group": "Pm", "property": "surface energy and band edges", "of": {"face": "(1 0 1)", "terminations": ["Se, with Al at 0.42 Å and Se at 2.71 Å beneath it as cut", "AlSe, with Se at 1.03 Å and Y at 2.08 Å beneath it as cut"]}, "method": {"name": "r²SCAN+rVV10 on a slab", "program": "dft"}, "notes": ["The cut isn't flat, but goes round some atoms.", "The cut breaks 3.7 Al–Se (2.42 to 2.43 Å) bonds per nm², for the two new faces together.", "The slab's two sides differ, so its energy and stress are their means, and any pair of numbers is in the order of the terminations.", "The slab is bare and stoichiometric. A learned potential (PET-OMat) chose its cut.", "The remaining notes are on the crystal's structure and ground state.", "The gap in r²SCAN+rVV10 is typically 20 to 30% too narrow, by our tests."], "caution": "Some of these results are doubtful; see the notes after them.", "values": {"mean_surface_energy_J_per_m2": null, "ionisation_energy_eV": null, "electron_affinity_eV": null}, "structure": {"cell": {"a": 7.256, "b": 3.887, "c": 10.224, "beta": 105.87}, "sites": [["Y", "1a", 0, 0, 0], ["Y", "1a", 0.0009, 0, 0.3758], ["Al", "1b", 0.2121, 0.5, 0.6527], ["Al", "1b", 0.5685, 0.5, 0.0159], ["Se", "1a", 0.3619, 0, 0.5849], ["Se", "1a", 0.6326, 0, 0.1611], ["Se", "1b", 0.127, 0.5, 0.2147], ["Se", "1b", 0.2325, 0.5, 0.8936], ["Se", "1b", 0.7407, 0.5, 0.8547], ["Se", "1b", 0.8812, 0.5, 0.5307]], "relaxed_in": "r²SCAN+rVV10", "starting_structure": "a calculated one from the Alexandria database", "slab": {"atoms": 40, "thickness_A": 20.3, "surface_cell": {"a": 3.89, "b": 14.06, "gamma": 90.0}}}, "ground_state": {"method": "r²SCAN+rVV10", "program": "dft", "energy_above_hull_meV_per_atom": 25, "magnetic_order": "none"}, "notes_on_the_results": {"notes": ["As cut, the slab has an electric field inside, from a polar cut or from charge that passes between its sides, and it wasn't relaxed. Another termination of this face needn't have one. Such a field tilts a slab's levels, and makes its energy depend on its thickness. So its figures are unreliable, and none is given as a value."], "on_the_method": {"known_error": "None applies, since it gives no value."}}, "run_times": {"this_property": ["The learned potential PET-OMat, first guess at the structure, which DFT may not use (10 atoms): 11 s on 4 vCPUs (AMD EPYC).", "The learned potential PET-OMat, screening and relaxations of candidate slabs, 5 runs (at most 128 atoms): from 45 s (1 face) to 5.4 min (13 faces) on 16 vCPUs, summing to 10 min.", "r²SCAN+rVV10 single point, 28 runs: from 10 s (20 atoms, 36 k-points) to 4.6 min (100 atoms, 28 k-points, cell with vacuum) on 16 vCPUs (AMD EPYC), summing to 35 min.", "r²SCAN+rVV10 single point, 7 runs: from 15 s (10 atoms, 48 k-points) to 32 s (10 atoms, 128 k-points) on 4 vCPUs (AMD EPYC), summing to 2.3 min.", "r²SCAN+rVV10 single point (10 atoms, 756 k-points): 58 s on 16 vCPUs (Intel Xeon).", "r²SCAN+rVV10 single point, 2 runs: 4 s (10 atoms, 840 k-points) and 5 s (30 atoms, 42 k-points, cell with vacuum) on one H100 GPU.", "r²SCAN+rVV10 relaxation in a fixed cell, 2 runs (30 atoms, cell with vacuum): 38 s (5 k-points, 8 steps) and 60 s (20 k-points, 4 steps) on 16 vCPUs (AMD EPYC).", "r²SCAN+rVV10 relaxation in a fixed cell, 5 runs (cell with vacuum): from 70 s (30 atoms, 10 k-points, 8 steps) to 4.3 min (100 atoms, 6 k-points, 8 steps) on 16 vCPUs (AMD EPYC), summing to 12 min.", "r²SCAN+rVV10 single point with band energies, 3 runs (cell with vacuum): from 2.2 min (50 atoms, 16 k-points, bands at 21 k-points) to 5.1 min (100 atoms, 6 k-points, bands at 14 k-points) on 16 vCPUs (AMD EPYC), summing to 9.8 min.", "r²SCAN+rVV10 single point with band energies, 2 runs (10 atoms, bands at 1 k-point): 12 s (30 k-points) and 14 s (36 k-points) on 4 vCPUs (AMD EPYC).", "HSE06 single point with band energies (10 atoms, 36 k-points, bands at 3 k-points): 22 s on 16 vCPUs (AMD EPYC).", "HSE06 single point, 3 runs (cell with vacuum): from 2.1 min (60 atoms, 2 k-points) to 5.0 min (30 atoms, 12 k-points) on 16 vCPUs (AMD EPYC), summing to 9.3 min.", "Together these used 21 vCPU-hours and 9 s of an H100.", "These runs were for 7 cuts of its faces together."]}}